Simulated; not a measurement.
{"formula": "C3H7N3O5", "space_group": "C2/c", "property": "quasiparticle band gap", "method": {"name": "G₀W₀ from r²SCAN, without phonons or spin–orbit coupling", "program": "dft", "known_error": "In our one test on a crystal of molecules or rare-gas atoms, argon, G₀W₀ from r²SCAN was a few tenths of an eV narrower than the measured band gap."}, "notes": ["The quasiparticles' weights and the gaps between the same states are interpolated between the mesh's points, where other states can leak into them, and so are only rough.", "The DFT code gives the quasiparticle levels, and our own scripts extrapolate them in plane waves and k-points and interpolate them onto a denser mesh of k-points.", "Coordinates of k are in the reciprocal axes of the conventional cell."], "caution": "Some of these results are doubtful; see the notes after them.", "values": {"band_gap_eV": 8.55, "gap_type": "indirect, but nearly direct", "valence_top_at": "zone-boundary point k = (1, 0, 0)", "conduction_bottom_at": "near k = (0.04, 0.5, −0.2)", "least_direct_gap_eV": 8.59, "least_direct_gap_at": "zone-boundary point k = (0.5, 0.5, 0)", "numerical_error_eV": 0.08, "quasiparticle_weight_at_valence_top": 0.8, "quasiparticle_weight_at_conduction_bottom": 0.83, "gap_between_the_same_states_in_r²SCAN_eV": 5.72, "gap_between_the_same_states_with_bare_exchange_eV": 15.2}, "structure": {"cell": {"a": 11.787, "b": 6.654, "c": 8.442, "beta": 113.87}, "sites": [["C", "4e", 0, -0.0005, 0.25], ["C", "8f", 0.0753, 0.3121, 0.3993], ["H", "4e", 0, 0.5609, 0.25], ["H", "8f", 0.1298, 0.0226, 0.4978], ["H", "8f", 0.1895, 0.3074, 0.0858], ["H", "8f", 0.2342, 0.3239, 0.7495], ["O", "4e", 0, 0.8158, 0.25], ["O", "8f", 0.141, 0.4061, 0.5295], ["O", "8f", 0.1977, 0.1743, 0.1363], ["N", "4e", 0, 0.4069, 0.25], ["N", "8f", 0.0726, 0.1075, 0.3928]], "relaxed_in": "r²SCAN+rVV10", "starting_structure": "a measured one from the Crystallography Open Database"}, "ground_state": {"method": "r²SCAN+rVV10", "program": "dft", "energy_above_hull_meV_per_atom": 24, "band_gap_eV": 5.41, "magnetic_order": "none"}, "notes_on_the_results": {"notes": ["G₀W₀ starts from r²SCAN without rVV10, whose gap on this structure is 5.42 eV.", "Other k-points, in another valley or along a flat band, lie so near an edge in energy that whether the gap is direct is too close to tell.", "In r²SCAN+rVV10 the valence-band top is at a point near k = (0.01, 0.49, 0.02), where G₀W₀'s band is too near its own top to tell which is higher.", "In r²SCAN, G₀W₀'s two edge states come out about 0.3 eV farther apart than r²SCAN's own band edges, either because they are other states or because their levels are interpolated.", "On 18 k-points, with the screening and the empty bands cut off at 100 eV, G₀W₀'s gap is an unconverged 8.40 eV. Extrapolating the mesh, from 12 and 18 points, changes that by −0.01 eV. Extrapolating the basis, by runs with harder PAW files and cutoffs of up to 260 eV on a coarser mesh, and by a remainder that is fitted to higher cutoffs in small cells, changes it by +0.16 eV. An edge lies between the mesh's points, where the correction is interpolated. The numerical error is about ±0.08 eV, mostly from the basis.", "Excitons absorb light below this gap, in a crystal of molecules or rare-gas atoms by several tenths of an eV to several eV.", "The remaining notes are on the crystal's structure and ground state.", "Its volume ends 5% smaller than in the measured structure from which it began. The calculation leaves out thermal and zero-point expansion."]}, "run_times": {"this_property": ["G₀W₀@r²SCAN quasiparticle energies with their ground state, 3 runs (36 atoms): from 77 s (4 k-points, 751 bands, 100 eV screening cutoff) to 9.5 min (12 k-points, 751 bands, 100 eV screening cutoff) on 4 vCPUs (Intel Xeon), summing to 16 min.", "G₀W₀@r²SCAN quasiparticle energies with their ground state, 2 runs (36 atoms): 3.8 min (4 k-points, 1,521 bands, 165 eV screening cutoff) and 4.2 min (18 k-points, 751 bands, 100 eV screening cutoff) on 16 vCPUs (Intel Xeon).", "G₀W₀@r²SCAN quasiparticle energies with their ground state (36 atoms, 4 k-points, 2,946 bands, 260 eV screening cutoff): 21 min on 60 vCPUs (Intel Xeon).", "r²SCAN+rVV10 single point with band energies (36 atoms, 30 k-points, bands at 9 k-points): 6 s on 16 vCPUs (Intel Xeon).", "Together these used 25 vCPU-hours."]}}